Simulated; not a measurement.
{"formula": "Li10N3I", "space_group": "P-6m2", "property": "orbital make-up of the electronic states", "method": {"name": "r²SCAN, with Löwdin's projections of the states", "program": "our DFT code", "known_error": "In our tests on 61 crystals, our DFT code and VASP agreed within 0.05 eV on a centre and 1 point on a share nine times in ten, but another choice of orbitals often changes a share by 10 to 60% of itself, and typically moves a centre by 0.1 eV, or by 0.3 for an early metal's d and 0.7 for a metal's p."}, "notes": ["Our DFT code projects the states on free atoms' orbitals, made orthogonal by Löwdin's method, and our own script averages over energy, so counts and shares are approximate.", "A shell's centre is the mean energy of the middle 80% of its filled states, over all its element's atoms, and its marks are the means around their 10% and 90% points. Its count includes its share of the bonds, so a formally empty shell has one too.", "What a shell has below the lowest energy that is counted, as in the 2s bands of N, O and F, is left out, so its count can be short.", "Energies are from the valence-band top, and states are counted down to −12 eV. A shell may have gaps between its marks, so its centre is a mean and needn't be a level. Weight in a distant band can pull a mark far out, and the centre too.", "The shares of the highest filled and the lowest empty state are means over any states that are degenerate with them. Those within 0.3 eV can differ, since a flatter band nearby can outweigh that state.", "These states are calculated without spin–orbit coupling, which would split I 5p.", "The remaining notes are on the crystal's structure and ground state.", "The gap in r²SCAN is typically 20 to 30% too narrow, by our tests."], "caution": "Some of these results are doubtful; see the notes after them.", "structure": {"cell": {"a": 7.428, "c": 3.911}, "sites": [["Li", "1a", 0, 0, 0], ["Li", "3j", 0.1614, 0.8386, 0], ["Li", "3j", 0.5542, 0.4458, 0], ["Li", "3k", 0.8411, 0.1589, 0.5], ["N", "3j", 0.8422, 0.1578, 0], ["I", "1d", "1/3", "2/3", 0.5]], "relaxed_in": "r²SCAN", "starting_structure": "a calculated one, made by putting other elements into a structure from the Materials Project or the Crystallography Open Database and relaxing it with the learned potential PET-OMat"}, "values": {"filled_shells": {"N 2p": {"electrons_per_atom": 4.9, "centre_eV": -0.72, "lower_mark_eV": -1.4, "upper_mark_eV": -0.3}, "I 5p": {"electrons_per_atom": 5.6, "centre_eV": -3.78, "lower_mark_eV": -4.6, "upper_mark_eV": -2.2}}, "shares_within_0.3_eV_of_the_valence_band_top_percent": {"N 2p": 89, "I 5p": 2, "the rest": 9}, "shares_within_0.3_eV_of_the_conduction_band_bottom_percent": {"N 2p": 5, "the rest": 95}, "shares_of_the_highest_filled_state_percent": {"N 2p": 91, "I 5p": 1, "the rest": 8}, "shares_of_the_lowest_empty_state_percent": {"the rest": 100}}, "ground_state": {"method": "r²SCAN", "program": "our DFT code", "energy_above_hull_meV_per_atom": 0, "magnetic_order": "none"}, "notes_on_the_results": {"notes": ["The rest of the states lies in shells that aren't named, such as most elements' outer s, or in no orbital, as between the atoms. At the conduction-band bottom it is so large that the named shells are a poor description. Most metals' empty p shells aren't projected on, so their neighbours' counts and shares take in part of that weight."]}, "run_times": {"this_property": ["Our DFT code, r²SCAN single point with density of states (14 atoms, 112 k-points, 1,134-point k-mesh for the density of states): 8 s on 16 vCPUs (AMD EPYC)."]}}